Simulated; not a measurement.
{"formula": "Tb(HCO2)3", "space_group": "R3m", "property": "Seebeck coefficient against doping and temperature", "of": {"carriers": "holes"}, "method": {"name": "Boltzmann equation at a constant relaxation time, on HSE06's bands without spin–orbit coupling, as our own script fitted them to its levels and r²SCAN's", "program": "Our DFT code and BoltzTraP2 26.3.1", "known_error": "In our only tests with gaps over 1 eV in r²SCAN, on three oxides and TiCoSb, whose gaps reach 2.2 eV, it fell short of all 14 measured coefficients, typically by a third. Those tests were with spin–orbit coupling."}, "notes": ["BoltzTraP2 interpolated the bands from 166 k-points that symmetry leaves distinct, and misses further points near the edges by about 1 meV.", "Each mass is that of one parabolic band with as many holes and the same conductivity or Seebeck coefficient.", "While one sign of carrier conducts, the coefficient depends on how the relaxation time changes with energy, and not on its length. The second set of values has scattering in proportion to the density of states, which in doped crystals missed measurements by more, nearly always falling short, and sometimes had the wrong sign.", "Doping only moves the Fermi level in the static crystal's bands, which is crude at 10²¹ per cm³. Phonon drag and polarons are left out, and whether the crystal can be so doped or so heated isn't calculated.", "The remaining notes are on the crystal's structure and ground state.", "Tb is calculated as trivalent, with its 4f electrons held in the core, so their moment and levels are left out. Its PAW file is pslibrary's, regenerated with an added f projector that was set by agreement with VASP.", "Tb's filled 4f level can really lie above the anions' bands, and narrow the gap greatly.", "The gap in r²SCAN is usually too narrow, unless a real 4f level lies inside it."], "caution": "Some of these results are doubtful; see the notes after them.", "structure": {"cell": {"a": 10.377, "c": 3.968}, "sites": [["Tb", "3a", 0, 0, 0], ["H", "9b", 0.1614, 0.8386, 0.4752], ["C", "9b", 0.1797, 0.8203, 0.212], ["O", "9b", 0.1317, 0.8683, 0.9836], ["O", "9b", 0.2493, 0.7507, 0.1608]], "relaxed_in": "r²SCAN", "starting_structure": "a calculated one from the Materials Project"}, "values": {"net_doping_per_cm3": [1e+18, 1e+19, 1e+20, 1e+21], "seebeck_coefficient_microvolt_per_K": {"300 K": [792, 593, 395, 194], "600 K": [837, 638, 440, 240], "900 K": [860, 662, 464, 263]}, "seebeck_coefficient_with_scattering_by_density_of_states_microvolt_per_K": {"300 K": [803, 604, 406, 208], "600 K": [853, 655, 456, 256], "900 K": [876, 678, 479, 279]}, "seebeck_coefficient_by_axis_microvolt_per_K": {"a": {"300 K": [790, 591, 393, 193], "600 K": [842, 643, 445, 245], "900 K": [866, 668, 470, 270]}, "c": {"300 K": [792, 593, 395, 194], "600 K": [837, 638, 440, 239], "900 K": [860, 662, 463, 263]}}, "conductivity_over_relaxation_time_1e18_per_ohm_m_s": {"300 K": [0.014, 0.14, 1.4, 14], "600 K": [0.013, 0.13, 1.3, 13], "900 K": [0.013, 0.13, 1.3, 13]}, "conductivity_over_relaxation_time_by_axis_1e18_per_ohm_m_s": {"a": {"300 K": [0.00078, 0.0078, 0.078, 0.77], "600 K": [0.00078, 0.0078, 0.078, 0.78], "900 K": [0.00078, 0.0078, 0.078, 0.78]}, "c": {"300 K": [0.039, 0.39, 3.9, 39], "600 K": [0.039, 0.39, 3.9, 39], "900 K": [0.038, 0.38, 3.8, 38]}}, "fermi_level_below_the_valence_band_top_eV": {"300 K": [-0.18, -0.13, -0.06, 0.0], "600 K": [-0.4, -0.29, -0.17, -0.04], "900 K": [-0.64, -0.46, -0.28, -0.09]}, "conductivity_mass_in_electron_masses": {"300 K": [2.1, 2.1, 2.1, 2.1], "600 K": [2.1, 2.1, 2.1, 2.1], "900 K": [2.1, 2.1, 2.1, 2.2]}, "seebeck_mass_in_electron_masses": {"300 K": [10, 10, 10, 9.1], "600 K": [7.1, 7.1, 7.1, 6.7], "900 K": [5.7, 5.7, 5.7, 5.4]}, "highest_power_factor_over_relaxation_time_1e10_W_per_m_K2_s": {"300 K": 51, "600 K": 77, "900 K": 91}, "doping_at_that_power_factor_per_cm3": {"300 K": 1e+21, "600 K": 1e+21, "900 K": 1e+21}, "seebeck_coefficient_at_that_power_factor_microvolt_per_K": {"300 K": 194, "600 K": 240, "900 K": 263}, "gap_of_these_bands_eV": 5.89}, "ground_state": {"method": "r²SCAN", "program": "our DFT code", "energy_above_hull_meV_per_atom": 128, "magnetic_order_without_4f_moments": "none"}, "notes_on_the_results": {"notes": ["The bands are r²SCAN's, corrected by a fit to HSE06's own levels at 60 k-points. Near the edges the fit misses a point that is left out of it by about 2 meV, on average.", "The bands have a gap of 5.89 eV, against a gap of 4.58 eV in r²SCAN. The 4f electrons of Tb are held in the core. That leaves out their moments, which would scatter the carriers, and their levels, which may lie in the gap and trap them.", "Within 0.3 eV of their top, the valence bands have maxima at the zone-boundary point k = (0, 1, 0.5) (one valley, shared by 2 bands). Here k is in the reciprocal axes of the conventional cell. Valleys with a barrier of under 15 meV between them count as one.", "These bands leave out spin–orbit coupling, which our DFT code can't give with the PAW files that we made to hold 4f in the core. It would change the coefficient wherever it splits or moves a band's edge, and may well split the holes', which several bands share. In VASP's r²SCAN, the bands have a gap of 4.57 eV with it, and a gap of 4.57 eV without.", "The values without an axis are for grains of all orientations side by side. It can conduct under 5% as well in the plane of a and b as it does at best, so the coefficient there is of little use.", "The highest power factor is sought among the dopings of 10¹⁷ to 10²¹ per cm³ that give the coefficient the carriers' own sign, and leave the Fermi level within 0.5 eV of the gap. At 300, 600 and 900 K it is still rising at one of those limits."]}, "run_times": {"this_property": ["Our DFT code, r²SCAN single point with band energies, 4 runs (13 atoms, 112 k-points): from 7 s (bands at 5 k-points) to 21 s (bands at 133 k-points) on 4 vCPUs (Intel Xeon), summing to 48 s.", "Gaussian-process model of a hybrid's correction to the bands, 3 runs: 1 to 2 s each on 4 vCPUs (AMD EPYC), summing to 5 s.", "Our DFT code, HSE06 single point with band energies, 2 runs (13 atoms, 54 k-points, light settings): 66 s (bands at 20 k-points) and 98 s (bands at 28 k-points) on 16 vCPUs (Intel Xeon).", "BoltzTraP2, band interpolation and Boltzmann transport (13 atoms, 9 bands, 166 irreducible k-points): 8 s on 4 vCPUs (AMD EPYC).", "BoltzTraP2, band interpolation and search for valleys (13 atoms, 9 bands, 166 irreducible k-points): 5 s on 4 vCPUs (AMD EPYC).", "Together these used 48 vCPU-minutes."]}}